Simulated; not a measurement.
{"material": "Y₃Si₅ on BeTe(110)", "family": "semiconductors under one contact", "design": {"semiconductor": "BeTe", "face": "(110)", "contact": "Y3Si5"}, "name": "Y₃Si₅ on BeTe(110)", "semiconductor": "BeTe", "semiconductor_face": "(110)", "contact": "Y3Si5", "contact_structure": "AlB₂ type with ordered vacancies", "contact_space_group": "P-62m", "spin": "none, so any magnetic order is left out", "terminating_element": null, "segregated_element": null, "method": "Periodic cells of alternating semiconductor and contact, each with two interfaces and its own orientation of the contact, which takes the strain. The learned potential PET-MAD chose each cell's endings and arrangement. Our DFT code then relaxed all but the semiconductor's middle in r²SCAN (PAW, 480 eV). A barrier joins r²SCAN's Fermi level to the bulk's HSE06 band edges through the electrostatic potential in that middle, with spin–orbit coupling in the valence edge. It and the interface energy are means of the cell's two interfaces. The interface energy is against the bulk semiconductor and the strained contact, whose strain energy is the learned potential's, at the chemical potentials given, which are in the middle of any range that is left free, and against the pure element for any added atoms. That with no reservoir has each cell at the potentials that favour it least, of those that the two crystals allow. A relaxation has settled once its forces are under 0.12 eV/Å and the next step promises under 0.03 eV, or once they are under 0.35 eV/Å and two steps have gained under 0.03 eV.", "check_against_measurements": {"summary": "The calculated electron barriers were compared with 84 published values, for cleanly laid metals and a few silicides on 16 semiconductors, and their difference between two semiconductors under one contact was 0.42 eV off (root mean square), or 0.38 eV without two partly finished cases. Diamond, SiC, GaN and ZnO were then set aside, as their barriers had been 0.6 to 1.2 eV off in separate checks of changing the contact, and on the other eleven it was 0.30 eV off, against 0.58 eV for predicting none, with barriers that were 0.16 eV too low on average, and nearly 0.4 eV on ZnS, ZnTe and CdTe. The difference between two contacts on one III–V crystal was worse than predicting none, and so was that between two nitrides or other such compounds on Si or Ge. On Ge, counting a later comparison, six of the seven contacts that were calculated under 0.35 eV measure 0.49 to 0.60. The ordered alloys, InAs, GaSb, AlSb, AlP, BP, BAs, BeTe, CdSe, the polar faces of CdS, compound contacts on any of these but Si and Ge, hole barriers, interface energies and the effect of changing the face are unchecked.", "properties": {"electron barrier": {"bar": "missed, with an error in a change of 0.42 eV, against a bar of 0.40 and 1.50 for predicting no change, once two partly finished cases are counted", "least_change_taken_as_resolved": "0.45 eV"}}, "failed": {"a barrier's change between two contacts on one III–V crystal": "an error in a change of 0.22 eV, against a bar of 0.40 and 0.17 for predicting no change", "a barrier's change between two nitrides or other such compounds on Si or Ge": "an error in a change of 0.36 eV, against a bar of 0.40 and 0.26 for predicting no change"}}, "notes": ["every interface is clean and at 0 K; the search lets the outer 3 to 4 Å of each crystal mix, which for a reactive metal can take up most or all of the contact, as that may be only 11 Å thick", "the search is short and can miss the lowest arrangement, and the barriers have no image lowering or band bending", "the k-mesh is shifted to leave out the zone's centre, so states at a band's very edge aren't sampled; a negative barrier means that the Fermi level lies in the band, and its size is rough", "VASP supplied the band edges' small steps from the k-mesh to the true extrema, and the spin–orbit shift"], "caution": "Some of these results are doubtful; see the notes after them.", "electron_barrier_eV": 1.86, "hole_barrier_eV": 0.55, "hse06_band_gap_eV": 2.41, "interface_energy_J_per_m2": -0.24, "interface_energy_with_no_reservoir_J_per_m2": 0.45, "values_are": "means over the cells", "cells_without_a_result": 0, "barrier_standard_error_eV": 0.39, "barrier_standard_error_is": "from the difference between a cell's two interfaces", "chemical_potentials_against_the_elements_eV": {"Be": -0.47, "Te": -0.47, "Y": -0.96, "Si": -0.58}, "cells": [{"contact_face": "(11-20)", "contact_strains_percent": [-1.6, -3.9], "area_angstrom2": 90.6, "formula": "Be49Si32Te56Y24", "electron_barrier_eV": 1.86, "hole_barrier_eV": 0.55, "interface_energy_J_per_m2": -0.24, "rough_electron_barriers_at_the_semiconductors_upper_and_lower_faces_from_the_field_in_its_middle_eV": [1.47, 2.25], "k_mesh": [4, 2, 1], "largest_force_eV_per_angstrom": 0.074, "relaxation_settled": true, "thickest_mixed_layer_angstrom": 0.0, "contact_atoms": 56, "contact_atoms_over_3.6_angstrom_from_the_semiconductors": 38, "structure_from_the_learned_potential": {"lattice_angstrom": [[8.005, 0.0, 0.0], [0.0, 11.32, 0.0], [-2.015, 0.744, 40.321]], "species": ["Si", "Si", "Si", "Si", "Si", "Si", "Si", "Si", "Si", "Si", "Y", "Y", "Y", "Y", "Y", "Y", "Te", "Te", "Te", "Te", "Te", "Te", "Be", "Be", "Te", "Te", "Be", "Be", "Be", "Be", "Be", "Be", "Te", "Te", "Te", "Te", "Te", "Te", "Te", "Te", "Be", "Be", "Be", "Be", "Te", "Te", "Te", "Te", "Be", "Be", "Be", "Be", "Te", "Te", "Te", "Te", "Be", "Be", "Be", "Be", "Te", "Te", "Te", "Te", "Be", "Be", "Be", "Be", "Te", "Te", "Te", "Te", "Be", "Be", "Be", "Be", "Te", "Te", "Te", "Te", "Be", "Be", "Be", "Be", "Te", "Te", "Te", "Te", "Be", "Be", "Be", "Be", "Te", "Te", "Te", "Te", "Be", "Be", "Be", "Be", "Be", "Be", "Te", "Te", "Te", "Be", "Be", "Te", "Be", "Te", "Te", "Be", "Be", "Be", "Te", "Te", "Be", "Te", "Te", "Te", "Te", "Y", "Y", "Y", "Y", "Y", "Y", "Si", "Si", "Si", "Si", "Si", "Si", "Si", "Si", "Si", "Si", "Y", "Y", "Y", "Y", "Y", "Y", "Si", "Si", "Si", "Si", "Si", "Si", "Si", "Si", "Si", "Si", "Y", "Y", "Y", "Y", "Y", "Y", "Si", "Si"], "cartesian_positions_angstrom": [[0.007, 1.693, -16.477], [4.009, 1.689, -16.479], [8.011, 5.423, -16.24], [4.007, 5.413, -16.246], [0.01, 11.219, -15.043], [4.011, 11.212, -15.055], [8.008, 7.371, -14.9], [4.007, 7.369, -14.914], [0.011, 3.424, -14.943], [4.009, 3.416, -14.941], [2.009, 5.422, -13.974], [6.006, 5.418, -13.975], [6.007, 9.289, -13.998], [2.009, 9.288, -13.997], [6.006, 1.744, -13.129], [2.0, 1.749, -13.115], [4.007, 10.703, -12.082], [0.003, 10.693, -12.079], [4.011, 4.114, -11.975], [0.006, 4.118, -11.977], [6.006, 7.125, -10.269], [2.004, 7.123, -10.268], [4.004, 5.716, -10.004], [0.001, 5.717, -10.003], [6.007, 1.477, -9.898], [2.003, 1.478, -9.894], [4.004, 11.434, -9.736], [8.006, 11.433, -9.735], [6.005, 8.405, -8.113], [2.003, 8.405, -8.113], [6.005, 2.92, -7.96], [2.003, 2.923, -7.956], [8.005, 4.307, -7.99], [4.006, 4.307, -7.99], [4.006, 9.827, -7.976], [8.006, 9.826, -7.975], [6.004, 7.075, -6.004], [6.004, 1.415, -6.004], [2.001, 7.075, -6.004], [2.001, 1.415, -6.004], [0.0, 0.0, -6.004], [0.0, 5.66, -6.004], [4.002, 0.0, -6.004], [4.002, 5.66, -6.004], [0.0, 9.905, -4.002], [0.0, 4.245, -4.002], [4.002, 9.905, -4.002], [4.002, 4.245, -4.002], [2.001, 2.83, -4.002], [2.001, 8.49, -4.002], [6.004, 2.83, -4.002], [6.004, 8.49, -4.002], [2.001, 1.415, -2.001], [2.001, 7.075, -2.001], [6.004, 1.415, -2.001], [6.004, 7.075, -2.001], [4.002, 5.66, -2.001], [4.002, 0.0, -2.001], [0.0, 5.66, -2.001], [0.0, 0.0, -2.001], [4.002, 4.245, 0.0], [4.002, 9.905, 0.0], [0.0, 4.245, 0.0], [0.0, 9.905, 0.0], [6.004, 8.49, 0.0], [6.004, 2.83, 0.0], [2.001, 8.49, 0.0], [2.001, 2.83, 0.0], [6.004, 7.075, 2.001], [6.004, 1.415, 2.001], [2.001, 7.075, 2.001], [2.001, 1.415, 2.001], [0.0, 0.0, 2.001], [0.0, 5.66, 2.001], [4.002, 0.0, 2.001], [4.002, 5.66, 2.001], [0.0, 9.905, 4.002], [0.0, 4.245, 4.002], [4.002, 9.905, 4.002], [4.002, 4.245, 4.002], [2.001, 2.83, 4.002], [2.001, 8.49, 4.002], [6.004, 2.83, 4.002], [6.004, 8.49, 4.002], [2.001, 1.415, 6.004], [2.001, 7.075, 6.004], [6.004, 1.415, 6.004], [6.004, 7.075, 6.004], [4.002, 5.66, 6.004], [4.002, 0.0, 6.004], [0.0, 5.66, 6.004], [0.0, 0.0, 6.004], [4.0, 4.236, 7.995], [8.003, 4.236, 7.996], [7.984, 9.912, 8.032], [4.018, 9.912, 8.033], [6.0, 8.506, 7.968], [1.997, 8.53, 7.976], [1.998, 2.809, 7.983], [6.001, 2.799, 8.049], [4.007, 5.757, 9.908], [7.989, 5.757, 9.909], [1.997, 1.261, 9.896], [5.999, 7.142, 9.97], [1.997, 7.143, 10.01], [7.97, 11.236, 10.129], [4.027, 11.236, 10.129], [6.0, 1.386, 10.133], [1.997, 2.799, 11.626], [0.02, 4.281, 11.832], [3.971, 4.281, 11.831], [1.994, 8.849, 11.712], [5.996, 8.466, 12.035], [5.998, 2.876, 12.09], [4.016, 9.956, 12.305], [7.978, 9.955, 12.305], [1.995, 4.43, 13.237], [5.995, 6.907, 13.922], [1.996, 2.055, 13.964], [5.996, 2.306, 14.486], [1.994, 6.332, 14.645], [4.004, 4.294, 15.864], [7.986, 4.293, 15.862], [3.948, 0.531, 15.934], [0.041, 0.531, 15.934], [4.075, 8.069, 16.0], [7.917, 8.068, 16.002], [1.992, 9.923, 16.861], [5.995, 10.015, 16.898], [1.993, 2.466, 17.086], [5.995, 6.104, 17.075], [1.996, 4.629, 18.028], [5.999, 3.953, 18.017], [5.996, 0.719, 18.107], [1.993, 7.913, 18.165], [5.996, 8.088, 18.3], [1.994, 0.486, 18.294], [3.998, 9.951, 19.233], [7.993, 9.954, 19.234], [3.955, 2.38, 19.358], [8.039, 2.378, 19.36], [4.032, 6.244, 19.409], [7.96, 6.242, 19.408], [5.996, 4.32, 20.392], [1.994, 4.336, 20.411], [5.996, 8.454, 20.725], [1.992, 8.385, 20.623], [5.996, 0.223, 20.567], [1.996, 0.089, 20.711], [5.998, 6.271, 21.678], [1.995, 6.277, 21.678], [5.996, 2.343, 21.546], [1.996, 2.321, 21.536], [3.996, 4.313, 22.782], [7.998, 4.312, 22.781], [3.99, 8.08, 22.894], [8.002, 8.081, 22.894], [4.006, 0.518, 22.829], [7.989, 0.518, 22.829], [5.995, 9.974, 23.932], [1.993, 9.979, 23.917]]}, "structure_relaxed_in_r2scan": {"lattice_angstrom": [[8.005, 0.0, 0.0], [0.0, 11.32, 0.0], [-2.014, 0.743, 40.278]], "species": ["Si", "Si", "Si", "Si", "Si", "Si", "Si", "Si", "Si", "Si", "Y", "Y", "Y", "Y", "Y", "Y", "Te", "Te", "Te", "Te", "Te", "Te", "Be", "Be", "Te", "Te", "Be", "Be", "Be", "Be", "Be", "Be", "Te", "Te", "Te", "Te", "Te", "Te", "Te", "Te", "Be", "Be", "Be", "Be", "Te", "Te", "Te", "Te", "Be", "Be", "Be", "Be", "Te", "Te", "Te", "Te", "Be", "Be", "Be", "Be", "Te", "Te", "Te", "Te", "Be", "Be", "Be", "Be", "Te", "Te", "Te", "Te", "Be", "Be", "Be", "Be", "Te", "Te", "Te", "Te", "Be", "Be", "Be", "Be", "Te", "Te", "Te", "Te", "Be", "Be", "Be", "Be", "Te", "Te", "Te", "Te", "Be", "Be", "Be", "Be", "Be", "Be", "Te", "Te", "Te", "Be", "Be", "Te", "Be", "Te", "Te", "Be", "Be", "Be", "Te", "Te", "Be", "Te", "Te", "Te", "Te", "Y", "Y", "Y", "Y", "Y", "Y", "Si", "Si", "Si", "Si", "Si", "Si", "Si", "Si", "Si", "Si", "Y", "Y", "Y", "Y", "Y", "Y", "Si", "Si", "Si", "Si", "Si", "Si", "Si", "Si", "Si", "Si", "Y", "Y", "Y", "Y", "Y", "Y", "Si", "Si"], "cartesian_positions_angstrom": [[0.005, 1.66, -16.459], [4.007, 1.667, -16.466], [8.01, 5.428, -16.232], [4.007, 5.409, -16.234], [0.006, 11.185, -15.06], [4.008, 11.19, -15.065], [8.01, 7.368, -14.872], [4.008, 7.365, -14.902], [0.007, 3.414, -14.982], [4.008, 3.403, -14.971], [2.011, 5.383, -13.988], [6.005, 5.382, -13.988], [6.011, 9.303, -14.004], [2.005, 9.303, -14.004], [6.01, 1.74, -13.156], [2.005, 1.742, -13.15], [4.007, 10.709, -12.074], [0.005, 10.713, -12.067], [4.007, 4.107, -11.959], [0.004, 4.103, -11.965], [6.006, 7.114, -10.258], [2.005, 7.114, -10.26], [4.005, 5.715, -10.001], [0.003, 5.716, -10.003], [6.006, 1.483, -9.889], [2.004, 1.483, -9.887], [4.005, 11.448, -9.72], [8.007, 11.447, -9.719], [6.006, 8.412, -8.111], [2.002, 8.411, -8.112], [6.005, 2.922, -7.953], [2.003, 2.923, -7.952], [8.006, 4.308, -7.991], [4.004, 4.309, -7.989], [4.004, 9.827, -7.976], [8.007, 9.827, -7.974], [6.004, 7.075, -6.004], [6.004, 1.415, -6.004], [2.001, 7.075, -6.004], [2.001, 1.415, -6.004], [0.0, 0.0, -6.004], [0.0, 5.66, -6.004], [4.002, 0.0, -6.004], [4.002, 5.66, -6.004], [0.0, 9.905, -4.002], [0.0, 4.245, -4.002], [4.002, 9.905, -4.002], [4.002, 4.245, -4.002], [2.001, 2.83, -4.002], [2.001, 8.49, -4.002], [6.004, 2.83, -4.002], [6.004, 8.49, -4.002], [2.001, 1.415, -2.001], [2.001, 7.075, -2.001], [6.004, 1.415, -2.001], [6.004, 7.075, -2.001], [4.002, 5.66, -2.001], [4.002, 0.0, -2.001], [0.0, 5.66, -2.001], [0.0, 0.0, -2.001], [4.002, 4.245, 0.0], [4.002, 9.905, 0.0], [0.0, 4.245, 0.0], [0.0, 9.905, 0.0], [6.004, 8.49, 0.0], [6.004, 2.83, 0.0], [2.001, 8.49, 0.0], [2.001, 2.83, 0.0], [6.004, 7.075, 2.001], [6.004, 1.415, 2.001], [2.001, 7.075, 2.001], [2.001, 1.415, 2.001], [0.0, 0.0, 2.001], [0.0, 5.66, 2.001], [4.002, 0.0, 2.001], [4.002, 5.66, 2.001], [0.0, 9.905, 4.002], [0.0, 4.245, 4.002], [4.002, 9.905, 4.002], [4.002, 4.245, 4.002], [2.001, 2.83, 4.002], [2.001, 8.49, 4.002], [6.004, 2.83, 4.002], [6.004, 8.49, 4.002], [2.001, 1.415, 6.004], [2.001, 7.075, 6.004], [6.004, 1.415, 6.004], [6.004, 7.075, 6.004], [4.002, 5.66, 6.004], [4.002, 0.0, 6.004], [0.0, 5.66, 6.004], [0.0, 0.0, 6.004], [4.0, 4.241, 7.997], [8.003, 4.241, 7.996], [7.985, 9.912, 8.033], [4.019, 9.913, 8.033], [6.002, 8.497, 7.974], [1.999, 8.527, 7.976], [1.999, 2.813, 7.978], [6.002, 2.802, 8.05], [4.006, 5.751, 9.918], [7.994, 5.75, 9.918], [1.998, 1.27, 9.892], [6.0, 7.139, 9.978], [1.998, 7.144, 10.004], [7.974, 11.239, 10.131], [4.026, 11.239, 10.131], [6.0, 1.382, 10.132], [1.996, 2.797, 11.629], [0.026, 4.286, 11.843], [3.967, 4.286, 11.844], [1.997, 8.839, 11.719], [5.998, 8.475, 12.043], [5.999, 2.88, 12.095], [4.016, 9.952, 12.294], [7.981, 9.951, 12.294], [1.996, 4.392, 13.285], [5.997, 6.902, 13.898], [1.995, 2.014, 13.946], [5.997, 2.318, 14.508], [1.995, 6.339, 14.653], [3.997, 4.296, 15.914], [7.997, 4.296, 15.914], [3.936, 0.556, 15.977], [0.053, 0.556, 15.976], [4.096, 8.05, 16.007], [7.899, 8.05, 16.007], [1.995, 9.906, 16.926], [5.997, 10.014, 16.948], [1.995, 2.48, 17.068], [5.998, 6.122, 17.039], [1.995, 4.628, 18.053], [5.997, 4.013, 18.048], [5.997, 0.726, 18.126], [1.994, 7.883, 18.172], [5.997, 8.078, 18.3], [1.994, 0.505, 18.283], [3.995, 9.952, 19.222], [7.999, 9.952, 19.222], [3.954, 2.41, 19.336], [8.04, 2.41, 19.336], [4.046, 6.235, 19.421], [7.948, 6.235, 19.421], [5.997, 4.313, 20.389], [1.994, 4.347, 20.404], [5.996, 8.437, 20.734], [1.994, 8.366, 20.6], [5.996, 0.239, 20.533], [1.994, 0.113, 20.696], [5.997, 6.26, 21.661], [1.994, 6.281, 21.666], [5.997, 2.338, 21.521], [1.995, 2.329, 21.513], [4.002, 4.286, 22.763], [7.992, 4.286, 22.763], [3.988, 8.065, 22.902], [8.005, 8.065, 22.901], [4.005, 0.535, 22.822], [7.988, 0.534, 22.821], [5.996, 9.964, 23.908], [1.994, 9.98, 23.898]]}}], "notes_on_the_results": {"notes": ["in cell 1 the two interfaces together are rich in the semiconductor's anions, as the search could choose among a face's endings and add atoms; a real contact with fewer to draw on could have another barrier", "a negative interface energy may mean that the two crystals gain by reacting, or may come from where a free chemical potential was put in its range. The barrier is that of the arrangements found, and another search could give a different one", "the search could add or remove atoms at the chemical potentials given, as if from a reservoir, and the interface energy includes what that gained; had the two crystals been their only source, with pure elements left over, the same cells would give 0.45 J/m², or less if those elements reacted in turn"]}, "run_times": ["structure search with the learned potential PET-MAD (161 atoms): 914 s on 16 vCPUs (AMD EPYC).", "r²SCAN relaxation in our DFT code (161 atoms): 398 s on 16 vCPUs (Intel Xeon).", "r²SCAN single point in our DFT code (161 atoms): 1,650 s on 16 vCPUs (Intel Xeon)."]}